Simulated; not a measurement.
{"material": "amorphous Si₆₃Zn₃₇ oxide", "family": "optical oxide films and glasses", "design": {"base": "Si", "second": "Zn", "second_percent": 37, "third": null, "third_percent": 0, "fourth": null, "fourth_percent": 0}, "nominal_atomic_percent": {"O": 61.98, "Si": 23.95, "Zn": 14.07}, "method": "The learned potential PET-MAD-S 1.6 cooled 6 melts of about 100 atoms (starting temperature 3700 to 4100 K) at 82 to 90 K/ps, with its pressure corrected to DFT's, to 45% of their starting temperature, and then to 300 K in a few ps. r²SCAN+rVV10 then relaxed each glass's atoms and volume at 0 K. Springs kept the hot anions from pairing. So fast a quench leaves more disorder than a real glass has, and the composition may really crystallise or unmix. VASP then calculated the cells in r²SCAN+rVV10 at one k-point, without spin. A cell counts as relaxed if no force is over 0.15 eV/Å. A learned potential proposes how the ions follow a strain or a field, and directions in which it slides are pinned. That can leave one cell's modulus a fifth too high. The moduli are Voigt's averages, an upper bound. Neighbours are counted within 1.32 times the cation's usual distance to its three nearest anions, and their means are over the cations. The mean bond length averages each kind of bond's median. The formation energy is from the elements' crystals and molecules, whose runs had their own cutoff and k-meshes, with no correction. The electrons' responses are plain r²SCAN's. The spectrum is of independent electrons on a finer mesh, with the empty bands raised by HSE06's shift. Tauc's line is fitted where α is 30,000 to 200,000 per cm, and no gap is given where it ends well below the cells' lowest transitions. The index is at 633 nm, from ε∞ in a finite field, with that spectrum's dispersion.", "check_against_measurements": {"summary": "Against measurements on dense films and bulk glasses of oxides and oxynitrides, this method's mean error, and its root-mean-square error in a change, were: density 1% low and 5% (45 cases); Young's modulus 18% low and 21% (29 cases); index 1% high and 3% (34 cases); dielectric constant κ 3% low and 37% (76 cases); Tauc gap 13% low and 23% (31 cases, and 1 with no value). Over amorphous materials of all sorts, they were 1% high and 2% for 50 bond lengths, and 1% high and 13% for 53 coordination numbers. No formation energy or thermal conductivity was compared.", "properties": {"density": {"bar": "met", "least_change_taken_as_resolved": "12%"}, "Young's modulus": {"bar": "missed, with an error in a change of 21% (23% among films), against a bar of 11% and 64% for predicting no change", "least_change_taken_as_resolved": "26%"}, "refractive index": {"bar": "missed, with an error in a change of 4.1% among films, against a bar of 3.5% and 19% for predicting no change", "least_change_taken_as_resolved": "7%"}, "dielectric constant κ": {"bar": "missed, with an error in a change of 37% (45% among films), against a bar of 15% and 90% for predicting no change", "least_change_taken_as_resolved": "57%"}, "Tauc gap": {"bar": "missed, with an error in a change of 23%, against a bar of 9% and 39% for predicting no change", "least_change_taken_as_resolved": "26%"}, "mean bond length": {"bar": "missed, with an error in a change of 2.7% among films, against a bar of 2% and 22% for predicting no change", "least_change_taken_as_resolved": "4%"}, "mean coordination number": {"bar": "missed, with an error in a change of 13% (15% among films), against a bar of 10% and 69% for predicting no change", "least_change_taken_as_resolved": "17%"}}}, "density_g_per_cm3": {"mean": 3.128, "standard_error": 0.044, "cells": 6}, "youngs_modulus_gpa": {"mean": 65.381, "standard_error": 2.808, "cells": 6}, "refractive_index": {"mean": 1.598, "standard_error": 0.005, "cells": 4}, "static_dielectric_constant": {"mean": 6.571, "standard_error": 0.304, "cells": 4}, "tauc_gap_ev": {"mean": 4.683, "standard_error": 0.03, "cells": 4}, "mean_coordination": {"mean": 4.018, "standard_error": 0.021, "cells": 6}, "mean_bond_length_angstrom": {"mean": 1.755, "standard_error": 0.003, "cells": 6}, "formation_energy_ev_per_atom": {"mean": -2.562, "standard_error": 0.004, "cells": 6}, "reuss_lower_bound_on_youngs_modulus_gpa": 58.561, "neighbours": {"O": {"Si": {"number": 1.548, "median_distance_angstrom": 1.622}, "Zn": {"number": 0.914, "median_distance_angstrom": 1.979}}, "Si": {"O": {"number": 4.0, "median_distance_angstrom": 1.622}}, "Zn": {"O": {"number": 4.048, "median_distance_angstrom": 1.979}}}, "spectrum": {"note": "Near and below the gap it includes the defect states that so fast a quench leaves.", "photon_energy_ev": [3.7, 4.2, 4.7, 5.2, 5.7, 6.2, 6.7, 7.2, 7.7], "epsilon_2": [0.0, 0.0, 0.004, 0.036, 0.102, 0.223, 0.384, 0.527, 0.624]}, "notes_on_the_results": {"remarks": ["HSE06's highest filled and lowest empty levels at Γ, which may be a defect's, lie 4.88, 4.54, 4.81, 4.75 eV apart in the cells. It puts the six levels on each side of the gap 1.34 eV further apart, on average, than r²SCAN does.", "Tauc's line is fitted to the cells' mean r²SCAN spectrum of independent electrons, raised by that much, where α is 30,000 to 200,000 cm⁻¹. α first reaches 10,000 cm⁻¹ at 5.45 eV and 100,000 cm⁻¹ at 7.10 eV.", "The cells' own indices are 1.596, 1.589, 1.611, 1.595, and those cells' mean density is 3.166 g/cm³."]}, "run_times": ["melt and quench on the learned potential PET-MAD-S 1.6 (with VASP's single points, to correct its pressure), 6 runs (100 atoms): 8,144 to 8,860 s each on 4 vCPUs (AMD EPYC).", "r²SCAN+rVV10 relaxation in VASP, 6 runs (100 atoms): 645 to 2,121 s each on 16 vCPUs (AMD EPYC, Intel Xeon).", "r²SCAN response to a field in VASP, 4 runs (100 atoms): 1,252 to 1,984 s each on 16 vCPUs (AMD EPYC).", "r²SCAN+rVV10 force constants in VASP, 4 runs (100 atoms): 1,203 to 1,679 s each on 16 vCPUs (AMD EPYC).", "r²SCAN+rVV10 elastic constants in VASP, 6 runs (100 atoms): 1,533 to 2,630 s each on 16 vCPUs (AMD EPYC, Intel Xeon).", "HSE06 levels in VASP, 4 runs (100 atoms): 194 to 347 s each on 16 vCPUs (AMD EPYC, Intel Xeon).", "r²SCAN optical spectrum in VASP, 4 runs (100 atoms): 463 to 755 s each on 16 vCPUs (AMD EPYC, Intel Xeon).", "r²SCAN response to a field in VASP (again, by damped steps, as the Born charges had missed their sum rule), 2 runs (100 atoms): 2,606 to 3,045 s each on 16 vCPUs (AMD EPYC)."]}